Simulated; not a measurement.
{"material": "amorphous Si₅₁Mg₄₉ oxide", "nominal_atomic_percent": {"Mg": 19.52, "O": 60.16, "Si": 20.32}, "how_its_cells_were_made": "The learned potential PET-MAD-S 1.6 cooled 6 melts of about 98 atoms (starting temperature 3600 to 3900 K) at 78 to 86 K/ps, with its pressure corrected to DFT's, to 45% of their starting temperature, and then to 300 K in a few ps. VASP, in r²SCAN+rVV10 without spin, then relaxed each glass's atoms and volume at 0 K. Springs kept the hot anions from pairing. So fast a quench leaves more disorder than a real glass has, and the composition may really crystallise or unmix.", "cell": "Number 2 of 6. One cell's values scatter about the glass's.", "atoms_in_the_cell": {"Mg": 19, "O": 59, "Si": 20}, "structure": {"method": "A learned potential's quench, last relaxed in r²SCAN+rVV10 by our DFT code.", "cubic_cell_side_angstrom": 10.553, "positions_angstrom": {"Mg": [[4.71, 2.63, 9.39], [0.99, 8.07, 0.67], [3.13, 4.43, 7.81], [10.34, 6.29, 4.21], [4.84, 0.26, 3.65], [8.0, 6.71, 8.51], [0.74, 3.26, 4.45], [9.94, 1.95, 1.1], [3.74, 0.01, 6.51], [7.32, 8.49, 4.03], [9.41, 8.8, 6.23], [2.27, 8.92, 3.25], [1.73, 7.7, 7.8], [3.56, 2.55, 2.66], [2.44, 5.65, 2.43], [9.77, 3.98, 7.03], [7.07, 2.67, 0.68], [8.48, 1.79, 8.73], [5.35, 6.07, 5.74]], "O": [[1.39, 4.23, 6.5], [4.53, 5.65, 10.46], [5.14, 4.01, 8.07], [3.18, 9.08, 7.72], [7.94, 9.69, 5.45], [1.48, 1.68, 0.67], [0.48, 7.74, 2.66], [4.73, 5.42, 2.5], [1.01, 6.89, 6.04], [0.06, 1.43, 5.24], [9.36, 5.8, 0.47], [0.67, 9.83, 4.19], [2.08, 6.46, 0.71], [6.5, 1.58, 9.67], [3.59, 8.1, 10.11], [6.95, 4.99, 1.16], [6.02, 4.07, 5.62], [9.44, 0.18, 9.64], [3.11, 0.08, 9.93], [10.26, 2.18, 7.77], [7.23, 9.61, 0.63], [5.19, 3.25, 0.82], [6.97, 7.17, 10.05], [8.1, 1.37, 1.61], [8.88, 5.46, 2.97], [7.79, 3.38, 7.58], [9.54, 4.3, 5.04], [6.78, 5.88, 7.16], [1.98, 0.89, 6.41], [5.44, 9.6, 9.12], [5.35, 7.89, 1.62], [10.5, 10.12, 7.28], [5.05, 2.26, 3.87], [0.62, 8.57, 9.36], [5.43, 10.34, 5.57], [6.62, 10.1, 3.07], [2.59, 3.85, 1.58], [3.33, 7.35, 3.24], [3.49, 5.66, 6.01], [2.88, 3.24, 9.47], [7.22, 1.71, 5.32], [2.04, 1.98, 3.82], [9.52, 5.23, 8.56], [1.75, 9.69, 1.49], [3.78, 0.78, 1.86], [4.66, 1.17, 7.91], [0.59, 4.01, 10.42], [10.01, 3.08, 2.79], [7.78, 7.46, 1.94], [7.37, 3.46, 3.46], [5.85, 7.17, 4.19], [1.5, 5.2, 4.1], [2.62, 6.15, 8.66], [9.3, 7.94, 4.45], [9.17, 9.76, 2.46], [8.81, 3.2, 10.33], [7.22, 0.39, 7.57], [8.94, 8.37, 8.07], [3.04, 10.27, 4.48]], "Si": [[4.86, 7.04, 2.92], [0.38, 1.11, 6.82], [9.69, 4.55, 10.0], [2.57, 0.38, 0.88], [5.3, 4.83, 1.06], [6.51, 4.26, 7.25], [6.35, 2.84, 4.57], [6.92, 0.24, 5.94], [8.21, 5.95, 1.57], [3.81, 9.37, 9.17], [10.14, 8.89, 3.39], [1.91, 5.55, 5.69], [5.95, 0.51, 8.6], [3.2, 6.53, 10.11], [1.65, 0.67, 4.69], [1.96, 3.25, 0.22], [6.74, 8.09, 0.74], [8.91, 3.92, 3.59], [7.73, 10.42, 1.95], [9.93, 9.48, 8.79]]}}, "density": {"method": "The volume that VASP's r²SCAN+rVV10 gave after the learned potential's quench.", "known_error": "It was 4% from the measured density (root mean square) in 45 oxide glasses and dense films.", "g_per_cm3": 2.78}, "thermal_conductivity": {"method": "Calculated by the harmonic theory of Allen and Feldman, in r²SCAN+rVV10 without spin, by our plane-wave PAW DFT code. That relaxed the cell's atoms again at its volume, to 0.003 eV/Å, and found its force constants by perturbation theory, at 500 eV and Γ. They were interpolated to 4×4×4 wavevectors, with the long-ranged forces of the Born charges. A mode's diffusivity sums its couplings to the others by the heat flux, and we gave that sum's delta function a Gaussian's standard deviation of 1.4 meV, which is four spacings of the lower half of the modes. The modes have Bose–Einstein statistics, and the structure is frozen at every temperature. Anharmonicity, the long free paths of sound waves, any electrons' heat and a film's interfaces are left out.", "known_error": "It usually reads low, and it failed its check on films. For about 55 bulk oxide glasses at room temperature, it gave a median 0.8 of the measured value, and 0.65 to 1.1 for eight in ten. About a quarter of those were measured as diffusivities, which we multiplied by our own heat capacities. For 19 oxide and nitride films the median was 0.8 too, but that range was 0.5 to 1.6, and it predicted the changes between one laboratory's films no better than assuming none. In–Zn and In–Ga–Zn oxides read 0.45 to 0.75, and no oxide of Hf or Zr could be checked. Other temperatures are nearly unchecked, and the cold values can be much lower still, as Si₃N₄'s was at 100 K.", "at_300_k_w_per_m_k": 1.06, "along_x_y_and_z_at_300_k_w_per_m_k": [1.09, 1.02, 1.06], "by_temperature_w_per_m_k": {"100 K": 0.491, "150 K": 0.717, "200 K": 0.872, "250 K": 0.978, "300 K": 1.06, "400 K": 1.15, "500 K": 1.21, "600 K": 1.25}}, "dielectric_response": {"method": "Perturbation theory in r²SCAN+rVV10 by our DFT code, on a shifted 2×2×2 mesh, with the ions' part from the harmonic modes at Γ. One soft mode can dominate that part in a cell.", "known_error": "These weren't themselves checked against measurements. In 356 oxide cells both constants were a median 2% above those of a method in VASP, whose static constant erred by about 25% against measured oxides. That one was 1.6 to 1.8 times too high for five of nine films with much La or Zr, and only 0.4 to 0.6 of the four highest measured constants, those of Nb₂O₅, SrTa₂O₆, LaLuO₃ and a bismuth borate.", "electronic_dielectric_constant": 2.54, "static_dielectric_constant": 6.43, "mean_born_charges_e": {"Mg": 2.03, "O": -1.69, "Si": 3.05}}, "run_times": ["r²SCAN+rVV10 relaxation, perturbation theory with a field and Allen–Feldman sums in our DFT code (98 atoms): 380 s on 16 vCPUs (AMD EPYC)."]}